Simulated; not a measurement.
{"formula": "Si64Se", "space_group": "P-43m", "property": "magnetic moments under pressure", "method": {"name": "r²SCAN, from cells of slightly less and more volume with the shape and atoms relaxed, at 0 K", "program": "dft", "known_error": "In our tests of r²SCAN on three strongly magnetic metals, the net moment's fall with pressure was within 12% of the measured one in two of them, but three times too small in YFe₂, and in 29 crystals whose d ln m/d ln V was 1 or more, another meta-GGA found no magnetic order in half, and typically differed by a factor of two in the rest."}, "notes": ["The remaining notes are on the crystal's structure and ground state.", "r²SCAN can give a metal moments that are too large, or that the real one lacks, and can choose the wrong order."], "caution": "Some of these results are doubtful; see the notes after them.", "structure": {"cell": {"a": 10.947}, "sites": [["Si", "4e", 0.1309, 0.1309, 0.1309], ["Si", "4e", 0.2555, 0.2555, 0.2555], ["Si", "4e", 0.6251, 0.6251, 0.6251], ["Si", "4e", 0.7501, 0.7501, 0.7501], ["Si", "6f", 0.2572, 0, 0], ["Si", "6g", 0.2502, 0.5, 0.5], ["Si", "12h", 0.2512, 0.5, 0], ["Si", "12i", 0.1261, 0.1261, 0.6224], ["Si", "12i", 0.3763, 0.3763, 0.125], ["Se", "1a", 0, 0, 0]], "relaxed_in": "r²SCAN", "starting_structure": "a calculated one from the Open Quantum Materials Database"}, "values": {"log_moment_slope_with_log_volume": null, "hydrostatic_bulk_modulus_GPa": 93.5}, "ground_state": {"method": "r²SCAN", "program": "dft", "energy_above_hull_meV_per_atom": 96, "magnetic_order": "antiferromagnetic", "kind_of_order_is_decided_in_this_method": false}, "notes_on_the_results": {"notes": ["With 2% less and more volume (steps of 0.02 in ln V), and the shape and atoms relaxed, in the same magnetic order, the pressure changes by +1.95 and −1.79 GPa, which is a bulk modulus of 93.5 GPa.", "The moments are too weak for a slope, at 0.032 μB per atom. From the squeezed cell to the stretched one, the integral of the spin density's size is 0.032, 0.032 and 0.032 μB per atom.", "Its elastic constants didn't settle whether the structure is mechanically stable, and these results are for it with its symmetry kept.", "The remaining notes are on the crystal's structure and ground state.", "The magnetic order is undecided, since the lowest states are too close to rank with confidence."]}, "run_times": {"this_property": ["r²SCAN relaxation in a fixed cell, 3 runs (130 atoms, 4×4×4 k-mesh, spin-polarised): from 7.6 min to 8.5 min (both of those: 4 steps) on 16 vCPUs (AMD EPYC), summing to 24 min."]}}